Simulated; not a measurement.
{"formula": "ZnIn2Bi", "space_group": "R3m", "property": "optical response and colour of a metal", "method": {"name": "r²SCAN+rVV10", "program": "dft", "known_error": "In our tests on 21 metals, its reflectance near 633 nm missed the measured one by 4 percentage points in the median, but by 19 to 28 in copper, TiN and AuAl₂, and in an earlier test by 38 in VN."}, "notes": ["The spectrum is that of independent particles, without local fields or spin–orbit coupling. The free electrons' damping isn't calculated, but taken as 0.1 eV. The transitions between bands are smeared by 0.1 eV, and their lifetimes, which would smooth peaks and dips, are left out.", "A reflectance is a flat surface's at normal incidence, and the colour is that of its mirror reflection in daylight. They and ε are means over polarisations. The film is free-standing and has that mean ε, and the sunlight is AM1.5G. The sphere is far smaller than the wavelength, and a value for a range is a mean over photon energy. The dip is the lowest clear local minimum from 390 to 750 nm, and its place is only rough.", "The lowest plasmon is taken as the first energy at which ε₁ rises through zero with an ε₂ under 2, or under 5 if that zero is sharp. The strongest peak of energy loss can lie far higher. Over 8 eV ε₁ often grazes zero, so the plasmon can be many eV wide, and another zero could have counted. Its energy hasn't been tested against measurement."], "values": {"unscreened_plasma_energy_of_free_electrons_eV": 6.34, "least_unscreened_plasma_energy_over_polarisations_eV": 6.14, "polarisation_of_plasmon_and_onset": "none, as they are those of the mean ε", "lowest_plasmon_eV": 11.57, "interband_onset_eV": null, "reflectance_percent": {"450 nm": 70, "550 nm": 74, "633 nm": 72, "650 nm": 73}, "permittivity_at_633_nm": {"ε1": -20, "ε2": 23}, "dip_in_reflectance": {"wavelength_nm": 460, "reflectance_percent": 69}, "interband_ε2": {"0.5 eV": 55, "0.75 eV": 95, "1 eV": 105, "1.25 eV": 49, "1.5 eV": 32, "2 eV": 22, "3 eV": 13, "5 eV": 3.5}, "plasmonic_quality_−ε1/ε2_at_633_nm": 0.86, "colour_CIELAB": {"L*": 89, "a*": -3, "b*": 1, "C*": 3}, "sunlight_absorbed_by_an_opaque_piece_percent": 24, "daylight_through_a_10_nm_film_percent": 15, "width_of_hyperbolic_range_eV": 0.0, "absorption_of_a_small_sphere_in_water_um2_per_um3": {"400 to 700 nm": 8.9, "700 to 1350 nm": 2.7}, "mean_interband_ε2_from_800_to_2500_nm": 71}, "structure": {"cell": {"a": 4.415, "c": 18.485}, "sites": [["Zn", "3a", 0, 0, 0], ["In", "3a", 0, 0, 0.399], ["In", "3a", 0, 0, 0.6017], ["Bi", "3a", 0, 0, 0.8382]], "relaxed_in": "r²SCAN+rVV10", "starting_structure": "a calculated one from the Alexandria database"}, "ground_state": {"method": "r²SCAN+rVV10", "program": "dft", "energy_above_hull_meV_per_atom": 94, "magnetic_order": "none"}, "notes_on_the_results": {"notes": ["The free electrons' plasma energy is 6.34 eV (6.1 across c and 6.7 along c). With the transitions between bands, the lowest plasmon lies at 11.57 eV, where the mean ε₁ rises through zero and ε₂, with the free electrons' part, is 0.46.", "Up to 8 eV, the mean ε₂ of the transitions between bands has a local peak of 100 at 0.9 eV. It is already over 1 at 0.3 eV, the lowest energy that is looked at, so no onset is given. A clear window, in which it stays under 1 just above the plasmon, is looked for only where the plasmon lies under 5 eV.", "At 633 nm, by axis, ε is −9.6 + 24i across c and −42 + 23i along c. Depending on the polarisation, it reflects 65% across c and 87% along c, a contrast of 22 points.", "Between 0.5 and 5 eV, a small sphere of it in water absorbs with its most prominent peak at 2.68 eV, where its cross-section for each volume is 13 μm² per μm³ and ε is −7.4 + 17i for the polarisation that absorbs most. By 5 eV that cross-section has risen further, to 93. The sphere's plasmon needs ε₁ near −3.5 and a small ε₂.", "From 0.53 eV to 0.78 eV, ε₁ is negative for one polarisation and positive for another. But to count as hyperbolic it has to be larger in size than ε₂ in both, and no such range is 0.05 eV wide. Within that stretch it comes nearest at 0.62 eV, where ε is −42 + 72i across c and 27 + 143i along c."]}, "run_times": {"this_property": ["r²SCAN+rVV10 single point with independent-particle optics (4 atoms, 675 k-points, 58 bands, k·p interpolation between the k-points): 68 s on 4 vCPUs (Intel Xeon)."]}}